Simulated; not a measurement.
{"formula": "BaMgSn", "space_group": "Pnma", "property": "refractive index and optical absorption", "method": {"name": "r²SCAN by independent particles, moved to HSE06's gap, without excitons, local fields, phonons or spin–orbit coupling", "program": "dft", "known_error": "In our test on PbTe, whose gap spin–orbit coupling nearly closes, this method falsely made it a solar cell of 28% efficiency."}, "notes": ["Coordinates of k are in the reciprocal axes of the conventional cell.", "The remaining notes are on the crystal's structure and ground state.", "The ground state's two gaps alone don't show whether spin–orbit coupling has inverted the bands.", "With spin–orbit coupling a gap in r²SCAN is usually too narrow, unless the bands are inverted, so it needn't be nearer the real one than the gap without."], "caution": "Some of these results are doubtful; see the notes after them.", "structure": {"cell": {"a": 8.607, "b": 5.102, "c": 8.881}, "sites": [["Ba", "4c", 0.0056, 0.25, 0.1912], ["Mg", "4c", 0.1513, 0.25, 0.5733], ["Sn", "4c", 0.2937, 0.25, 0.898]], "relaxed_in": "r²SCAN", "starting_structure": "a calculated one from the Open Quantum Materials Database"}, "values": {"refractive_index_at_long_wavelengths": 5.0, "electronic_permittivity": 25.0, "refractive_index_at_589_nm": 4.09, "refractive_index_at_589_nm_by_polarisation": {"along a": 4.43, "along b": 3.64, "along c": 4.19}, "birefringence_at_long_wavelengths": 1.216, "birefringence_at_589_nm": 0.785, "abbe_number": null, "onset_of_direct_absorption_at_1_per_μm_eV": 0.29, "onset_above_band_gap_eV": 0.08, "onset_of_direct_absorption_at_10_per_μm_eV": 1.08, "direct_absorption_at_589_nm_per_μm": 59, "efficiency_of_an_ideal_solar_cell_0.5_μm_thick_by_direct_absorption_percent": 1.7}, "ground_state": {"method": "r²SCAN", "program": "dft", "energy_above_hull_meV_per_atom": 27, "magnetic_order": "none"}, "notes_on_the_results": {"notes": ["Spin–orbit coupling takes much of HSE06's gap, so this spectrum, which lacks it, may be far from the real one.", "Every transition is moved up by 0.03 eV, which makes the least direct gap 0.29 eV, as in HSE06. The band gap in HSE06 is 0.21 eV, and without phonons nothing is absorbed between the two.", "The transition across r²SCAN's least direct gap, at a point near k = (0.13, 0, 0), is allowed: its Kane energy 2|p|²/m is 1.49 eV, as a mean over polarisations (0.00 along a, 2.2 along b and 2.3 along c). That is summed over the 2 transitions within about 0.03 eV of the lowest.", "Some polarisation reaches 1 per μm at 0.29 eV, and at 0.40 eV all of them do, a spread of 0.11 eV. By axis, it is first reached at 0.40 eV along a, 0.29 eV along b and 0.32 eV along c.", "Up to 7 eV, the mean ε₂, smoothed by 0.1 eV, has peaks of 9.0 at 0.4 eV and 22 at 1.8 eV.", "Light of 589 nm lies above the direct gap, so the index there is the real part of a complex one, which we haven't tested and which can change fast with the wavelength. The mean index doesn't rise from 656 nm to 486, where it is 4.22 and 3.37, so it has no Abbe number.", "Sunlight (AM1.5G) offers 69.0 mA/cm² above the band gap of 0.21 eV, of which a film 500 nm thick on a mirror, with no reflection at its front, absorbs 68.7 by direct transitions. With only the radiative loss of a perfect absorber with that gap, a film's efficiency would be 1.7%.", "Spin–orbit coupling, which is left out, narrows the least direct gap by 0.11 eV, and may move the onsets by as much. A solar cell's efficiency could be far from this one.", "Spin–orbit coupling may invert these bands, which would make this spectrum's edge false.", "The onsets share the error of HSE06's gap. In our tests on 27 semiconductors to which it gave under 1 eV, HSE06 missed the measured gap by 0.2 eV on average.", "The remaining notes are on the crystal's structure and ground state.", "The crystal lies 27 meV per atom above another structure of this formula, in space group P4/nmm.", "In r²SCAN, a gap as narrow as this crystal's is often half the real one, or less."]}, "run_times": {"this_property": ["HSE06 single point with band energies, 4 runs (12 atoms, 54 k-points): from 31 s (bands at 6 k-points) to 44 s (bands at 9 k-points) on 16 vCPUs (AMD EPYC), summing to 2.5 min.", "r²SCAN single point with independent-particle optics (12 atoms, 90 k-points, 45-point k-mesh for the optics, 156 bands, k·p interpolation between the k-points): 51 s on 4 vCPUs (AMD EPYC).", "r²SCAN single point with independent-particle optics (12 atoms, 90 k-points, 1 k-point for the optics, 37 empty bands): 21 s on 4 vCPUs (AMD EPYC).", "Together these used 46 vCPU-minutes."]}}